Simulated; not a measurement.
{"formula": "Ti2Ni2GaSb", "space_group": "I-42d", "property": "point defect", "of": {"defect": "Sb vacancy"}, "method": {"name": "r²SCAN supercell at one k-point, searched from several starting structures in PBEsol, corrected for its size, and set against HSE06's band edges", "program": "VASP 6.6.1, with our DFT code for the band edges and the permittivity, and pydefect 0.10.1 for the correction"}, "notes": ["Charges from +3 to −3 were calculated, in a supercell of 60 atoms whose images lie 10.8 Å apart. There, at one mean-value k-point, away from Γ, VASP relaxed 17 defect structures with PBEsol, and then, with r²SCAN, the best at each charge that the defect held. A relaxation stops, often at its first step in the second functional, once it is predicted to gain under 4 meV more in the first or 8 meV in the second, and that gain is counted. One that runs out of steps may have up to 50 meV left. The size correction (after Kumagai and Oba) uses a static permittivity of 28 to 29 by axis.", "This method has missed carriers that trap themselves on low-spin Co in its oxides, so it may miss one on Ni here, and a level near a band edge may in truth be deeper.", "The remaining notes are on the crystal's structure and ground state.", "In an intermetallic compound, boride, carbide or silicide of a transition metal, the gap in r²SCAN can be too wide as well as too narrow."], "caution": "Some of these results are doubtful; see the notes after them.", "values": {"host_band_gap_eV": 0.71, "stable_charges": [1, 0], "further_charges_may_be_stable": true, "transition_levels": [{"charges": "+1/0", "above_valence_band_eV": 0.49, "below_conduction_band_eV": 0.22}], "formation_energy_with_fermi_level_at_valence_band_top_eV": {"+1": 3.22, "0": 3.71, "-3": 6.01}, "formation_energy_with_fermi_level_in_mid_gap_eV": 3.58, "growth_for_these_energies": {"favours_the_defect": "most", "chemical_potentials_from_elements_at_0_K_eV": {"Sb": -1.33}, "in_equilibrium_with": ["solid Ti₂Ni₂Ga (structure by analogy)"]}, "opposite_growth": {"chemical_potentials_from_elements_at_0_K_eV": {"Sb": -0.28}, "in_equilibrium_with": ["solid Ti₃Ni₄Sb₄ from OQMD", "solid TiGa₂ from the Materials Project"], "adds_to_formation_energy_eV": 1.05}, "unpaired_electrons": {"+1": 0, "0": 1}, "capture_of_a_carrier": {"charge_before": 0, "captures": "hole", "zero_phonon_line_eV": 0.49, "relaxation_energy_eV": 0.06, "mean_phonon_energy_meV": null, "huang_rhys_factor": null, "classical_barrier_to_nonradiative_capture_eV": null, "emission_peak_if_radiative_eV": 0.43, "emission_width_at_300_K_eV": 0.13}}, "structure": {"cell": {"a": 5.783, "c": 11.537}, "sites": [["Ti", "8c", 0, 0, 0.2422], ["Ni", "8d", 0.2453, 0.25, 0.125], ["Ga", "4a", 0, 0, 0], ["Sb", "4b", 0, 0, 0.5]], "relaxed_in": "r²SCAN", "starting_structure": "a calculated one from the Open Quantum Materials Database"}, "ground_state": {"method": "r²SCAN", "program": "our DFT code", "energy_above_hull_meV_per_atom": 0, "magnetic_order": "none"}, "notes_on_the_results": {"notes": ["Aligned by the mean electrostatic potential, HSE06's valence-band top lies 0.16 eV below r²SCAN's, and its conduction-band bottom 0.06 eV below r²SCAN's, whose gap is 0.61 eV with the supercell's settings. These values leave out spin–orbit coupling, which hardly changes the ground state's gap. Unless it is said below, a deep level stays put while those edges move, so its depth changes by that edge's shift.", "No negative state was found to be stable in the gap (though the crossing (0/−3) lies only 0.06 eV inside the conduction band).", "At a charge of +1, its 4 nearest Ni (at first 2.52 Å away) move about 0.05 Å inwards, and its 6 nearest Ti (at first 2.89 to 2.97 Å away) move by under 0.05 Å on average. At a charge of 0, with one unpaired electron and 76% of the atoms' spin on six Ti, its 4 nearest Ni (at first 2.52 Å away) move about 0.05 Å inwards, and its 6 nearest Ti (at first 2.89 to 2.97 Å away) move about 0.05 Å inwards.", "At a charge of 0 the defect can capture a hole from the valence-band top, which frees 0.49 eV. The atoms then move, by 1.2 amu^½ Å in mass-weighted distance, and give 0.06 eV to phonons, so the emission peaks at 0.43 eV. Of that relaxation, 0.02 eV is the correction for the cell's size, mostly for the ions' polarisation beyond it. The motion and its forces are only those within the cell. They relax too little within the cell for the phonons' energy to be told from noise, but by a classical estimate the band is 0.13 eV wide at half its height at 300 K. As it came, that energy is 22 meV, for a Huang–Rhys factor of 2.8, which is only for information. The two states' parabolas cross 0.72 eV up, which is the classical barrier to capture without light. Any error in HSE06's gap passes into these energies. With so little relaxation the barrier can't be told from noise either. In our tests in GaN, this method's emission peaks were 0.15 to 0.9 eV too low.", "These further numbers aren't settled. A state at a charge of −1 isn't counted, since a carrier is too loosely held for this method to be trusted on its energy. If it is counted, then by r²SCAN's own states, at +1, 0, −1, −2 and −3, (0/−1) lies 0.15 eV below the conduction-band bottom. A carrier in a wide orbital is counted from its band edge there, and moves with it from r²SCAN to HSE06. The energy of so spread an electron depends on the cell. At its one k-point, the perfect crystal's lowest empty level lies 0.12 eV above the conduction-band bottom.", "At a charge of −3, where it isn't stable, the last carriers may be the band's own, which only so small a cell holds near the defect."], "on_the_method": {"known_error": "This sort of defect wasn't checked systematically, but donors' levels deeper than 0.1 eV were 0.4 eV from measured ones on average, and anion vacancies' 0.6 eV; formation energies were 0.5 eV off for Schottky and Frenkel pairs, nearly all in halides, and a like calculation of neutral oxygen vacancies was 0.8 eV off."}}, "run_times": {"this_property": ["Our DFT code, r²SCAN single point (12 atoms, 75 k-points): 10 s on 4 vCPUs (AMD EPYC).", "Our DFT code, HSE06 single point with band energies (12 atoms, 75 k-points, bands at 2 k-points): 1.9 min on 16 vCPUs (AMD EPYC).", "Our DFT code, r²SCAN single point with band energies (12 atoms, 5×5×5 k-mesh, bands at 4 k-points): 13 s on 4 vCPUs (AMD EPYC).", "Our DFT code, r²SCAN DFPT Γ-point phonons, permittivity and Born charges with their ground state (12 atoms, 200 k-points, further k-points of its own for the field's response): 89 s on 16 vCPUs (AMD EPYC).", "pydefect, finite-size charge corrections, 21 runs: 2 to 4 s each on 4 vCPUs, summing to 51 s.", "Its runs, timed or not, include those on the perfect crystal, and any on an element, but not those behind its hull of competing phases."]}}